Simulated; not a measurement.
{"formula": "K3PrDy2Te6", "space_group": "C2/m", "property": "effective masses", "method": {"name": "r²SCAN+rVV10 without spin–orbit coupling or phonons, as the bare bands' conductivity masses, averaged over each edge's carriers at 300 K", "program": "Our DFT code and BoltzTraP2 26.3.1", "known_error": "We have no test with 4f electrons in the core, and in our tests against HSE06 with spin–orbit coupling, r²SCAN's mean masses were 8% off for the electrons of 12 semiconductors and 13% off for the holes of nine, which were mostly too light."}, "notes": ["A carrier's mass is the harmonic mean over directions.", "The distance to the next band is the least at one k-point, among the states within 0.1 eV of the edge.", "Spin–orbit coupling on its heavy atoms can change the masses markedly.", "Real 4f levels, which are left out, can lie within the gap, and then take the place of a band edge.", "Coordinates of k are in the reciprocal axes of the conventional cell.", "The remaining notes are on the crystal's structure and ground state.", "Pr and Dy are calculated as trivalent, with their 4f electrons held in the core, so those moments and levels are left out. Their PAW files are pslibrary's, regenerated with an added f projector that was set by agreement with VASP.", "The gap in r²SCAN+rVV10 is typically 20 to 30% too narrow, by our tests.", "With spin–orbit coupling a gap in r²SCAN+rVV10 is usually too narrow, so it needn't be nearer the real one than the gap without.", "The ground state's values with spin–orbit coupling are our DFT code's without it, plus the changes that VASP finds in r²SCAN, since our DFT code can't add it with our PAW files that hold 4f electrons in the core."], "caution": "The crystal's structure or ground state is in some doubt; see the notes after the results.", "structure": {"cell": {"a": 7.806, "b": 13.522, "c": 8.513, "beta": 107.82}, "sites": [["K", "2a", 0, 0, 0], ["K", "4g", 0, 0.3365, 0], ["Pr", "2d", 0, 0.5, 0.5], ["Dy", "4h", 0, 0.1672, 0.5], ["Te", "4i", 0.2282, 0, 0.7133], ["Te", "8j", 0.243, 0.3286, 0.7145]], "relaxed_in": "r²SCAN+rVV10", "starting_structure": "a calculated one from the Alexandria database"}, "values": {"electron_mass_mₑ": 0.49, "electron_masses_by_direction_mₑ": {"along b": 0.42, "along a": 0.42, "normal to the ab plane": 0.73}, "electron_density_of_states_mass_mₑ": 1.3, "effective_density_of_conduction_states_at_300_K_per_cm3": 3.9e+19, "conduction_bottom_at": "zone-boundary point k = (0, 1, 0)", "distance_to_the_next_conduction_band_eV": 0.23, "hole_mass_mₑ": 0.53, "hole_masses_by_direction_mₑ": {"along a": 0.38, "along b": 0.39, "normal to the ab plane": 2.1}, "hole_density_of_states_mass_mₑ": 0.98, "effective_density_of_valence_states_at_300_K_per_cm3": 2.4e+19, "valence_top_at": "Γ", "distance_to_the_next_valence_band_eV": 0.0}, "ground_state": {"method": "r²SCAN+rVV10", "program": "our DFT code", "energy_above_hull_meV_per_atom": 3, "magnetic_order_without_4f_moments": "none"}, "notes_on_the_results": {"notes": ["Two bands meet at the valence top, to within 5 meV.", "The remaining notes are on the crystal's structure and ground state.", "The ground state's band edges weren't searched for again with spin–orbit coupling, so its gap with that may be too wide."]}, "run_times": {"this_property": ["Our DFT code, r²SCAN+rVV10 single point with band energies, 6 runs (12 atoms, 3×3×3 k-mesh): from 6 s (bands at 46 k-points) to 33 s (bands at 320 k-points) on 16 vCPUs, summing to 2.2 min.", "BoltzTraP2, band interpolation and Boltzmann transport (12 atoms, 6 bands, 728 irreducible k-points): 17 s on 4 vCPUs (AMD EPYC).", "Together these used 37 vCPU-minutes."]}}